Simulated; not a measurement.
{"formula": "CaAgAlF6", "space_group": "P-31c", "property": "Seebeck coefficient against doping and temperature", "of": {"carriers": "electrons"}, "method": {"name": "Boltzmann equation at a constant relaxation time, on HSE06's bands with spin–orbit coupling, as our own script fitted them to its levels and r²SCAN's", "program": "The DFT code and BoltzTraP2 26.3.1", "known_error": "In our only tests with gaps over 1 eV in r²SCAN, on three oxides and TiCoSb, whose gaps reach 2.2 eV, it fell short of all 14 measured coefficients, typically by a third. Our checks add no k-points between the lines that a note describes, so a value can occasionally be off by several times what they show, above all where many bands cross near an edge, as in a supercell."}, "notes": ["Each mass is that of one parabolic band with as many electrons and the same conductivity or Seebeck coefficient.", "The values without an axis are for grains of all orientations side by side.", "While one sign of carrier conducts, the coefficient depends on how the relaxation time changes with energy, and not on its length. The second set of values has scattering in proportion to the density of states, which in doped crystals missed measurements by more, nearly always falling short, and sometimes had the wrong sign.", "The highest power factor is sought among the dopings of 10¹⁷ to 10²¹ per cm³ that give the coefficient the carriers' own sign, and leave the Fermi level within 0.5 eV of the gap.", "Doping only moves the Fermi level in the static crystal's bands, which is crude at 10²¹ per cm³. Phonon drag and polarons are left out, and whether the crystal can be so doped or so heated isn't calculated.", "The remaining notes are on the crystal's structure and ground state.", "r²SCAN puts Cu's and Ag's filled d levels too high, so such a compound's gap is typically 1 to 2 eV too narrow, and can close."], "values": {"net_doping_per_cm3": [1e+18, 1e+19, 1e+20, 1e+21], "seebeck_coefficient_microvolt_per_K": {"300 K": [-429, -236, -82, null], "600 K": [-519, -323, -143, null], "900 K": [-573, -375, -188, null]}, "seebeck_coefficient_with_scattering_by_density_of_states_microvolt_per_K": {"300 K": [-385, -195, null, null], "600 K": [-473, -278, -106, null], "900 K": [-524, -328, -145, null]}, "seebeck_coefficient_by_axis_microvolt_per_K": {"a": {"300 K": [-429, -237, -82, null], "600 K": [-519, -323, -143, null], "900 K": [-572, -375, -188, null]}, "c": {"300 K": [-429, null, null, null], "600 K": [-519, -323, -144, null], "900 K": [-573, -376, -189, null]}}, "conductivity_over_relaxation_time_1e18_per_ohm_m_s": {"300 K": [0.046, 0.46, 4.5, null], "600 K": [0.045, 0.45, 4.4, null], "900 K": [0.044, 0.44, 4.3, null]}, "conductivity_over_relaxation_time_by_axis_1e18_per_ohm_m_s": {"a": {"300 K": [0.046, 0.46, 4.5, null], "600 K": [0.045, 0.45, 4.4, null], "900 K": [0.044, 0.44, 4.3, null]}, "c": {"300 K": [0.046, null, null, null], "600 K": [0.045, 0.45, 4.4, null], "900 K": [0.044, 0.44, 4.3, null]}}, "fermi_level_above_the_conduction_band_bottom_eV": {"300 K": [-0.06, 0.0, 0.12, null], "600 K": [-0.18, -0.06, 0.1, null], "900 K": [-0.32, -0.14, 0.08, null]}, "conductivity_mass_in_electron_masses": {"300 K": [0.62, 0.62, 0.63, null], "600 K": [0.63, 0.63, 0.64, null], "900 K": [0.64, 0.64, 0.65, null]}, "seebeck_mass_in_electron_masses": {"300 K": [0.61, 0.61, 0.61, null], "600 K": [0.61, 0.61, 0.62, null], "900 K": [0.62, 0.62, 0.62, null]}, "highest_power_factor_over_relaxation_time_1e10_W_per_m_K2_s": {"300 K": 3.3, "600 K": 9.0, "900 K": null}, "doping_at_that_power_factor_per_cm3": {"300 K": 4e+19, "600 K": 1e+20, "900 K": null}, "seebeck_coefficient_at_that_power_factor_microvolt_per_K": {"300 K": -132, "600 K": -133, "900 K": null}, "gap_of_these_bands_eV": 5.04}, "structure": {"cell": {"a": 5.589, "c": 9.226}, "sites": [["Ag", "2b", 0, 0, 0], ["Ca", "2c", "1/3", "2/3", 0.25], ["Al", "2d", "2/3", "1/3", 0.25], ["F", "12i", 0.0593, 0.4028, 0.6401]], "relaxed_in": "r²SCAN", "starting_structure": "a calculated one from the Alexandria database"}, "ground_state": {"method": "r²SCAN", "program": "dft", "energy_above_hull_meV_per_atom": 61, "magnetic_order": "none"}, "notes_on_the_results": {"notes": ["The bands are r²SCAN's, corrected by a fit to HSE06's own levels at 36 k-points. Near the edges the fit misses a point that is left out of it by about 1 meV, on average.", "The bands have a gap of 5.04 eV, against a gap of 3.46 eV in r²SCAN with spin–orbit coupling.", "Within 0.3 eV of their bottom, the conduction bands have minima at Γ (one valley).", "The sums count the calculated bands' states within 1.2 eV of the band edges, with BoltzTraP2's limit on the Fermi function's argument (fd._FD_XMAX) set to 60. For the second set, our script finds the mean squared velocity at each energy in bins of 0.005 meV, on up to eight randomly shifted k-meshes.", "BoltzTraP2 interpolated the bands from 150 k-points that symmetry leaves distinct, and misses further points near the edges by about 3 meV. The crystal's lattice planes lie up to 9.2 Å apart, so each k-point near a band edge was put on a line of 16 across the zone, at right angles to those planes. As a check, the sums were repeated with lines of half as many, and with a Fourier series that is smoother from one line to the next, each time with other random shifts. That changes the given tables of Seebeck coefficients and conductivities by 5% or less, with a coefficient's size taken as at least 86 μV/K and at most 500. Any that it changes by over 5%, or doesn't give, is null, as is an axis's coefficient wherever its conductivity is. So is any mass or power factor that rests on one, or itself changes by over 10%, or whose best doping isn't settled.", "A Seebeck coefficient is also null where the Fermi level would lie over 0.5 eV beyond the gap, which wasn't calculated."]}, "run_times": {"this_property": ["r²SCAN+SOC single point with band energies, 3 runs (18 atoms, 48 k-points): from 13 s (bands at 6 k-points) to 35 s (bands at 52 k-points) on 16 vCPUs (Intel Xeon), summing to 70 s.", "Gaussian-process model of a hybrid's correction to the bands, 3 runs: 1 s each on 4 vCPUs (AMD EPYC), summing to 3 s.", "HSE06+SOC single point with band energies, 2 runs (18 atoms, 18 k-points, light settings): 3.7 min (bands at 12 k-points) and 5.4 min (bands at 18 k-points) on 16 vCPUs (Intel Xeon).", "r²SCAN+SOC single point with band energies, 2 runs (18 atoms, 48 k-points, bands at 56 k-points): 45 to 48 s each on 16 vCPUs (Intel Xeon).", "BoltzTraP2, band interpolation and Boltzmann transport, 3 runs (18 atoms, 12 bands): from 19 s (78 irreducible k-points) to 21 s (150 irreducible k-points) on 4 vCPUs (AMD EPYC), summing to 59 s.", "BoltzTraP2, band interpolation and search for valleys (18 atoms, 12 bands, 44 irreducible k-points): 3 s on 4 vCPUs (AMD EPYC).", "Together these used 3.2 vCPU-hours."]}}